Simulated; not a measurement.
{"film": "amorphous In–Ga–Zn oxide (In:Ga:Zn = 5:1:3)", "defect": "one H in an oxygen vacancy", "method": "Plane-wave PAW DFT in VASP 6.6.1, with the potentials In_d, Ga_d_GW, Zn, O and H, at 450 eV, in a periodic amorphous cell of about 72 metal atoms, made self-consistent at the one k-point (¼, ¼, ¼). Each run begins with a rough one in PBEsol, which in a charged cell gives a BRMIX warning, as it starts from neutral atoms. Every run is a single point at a structure that r²SCAN relaxed in our DFT code, in a cell that a learned potential had quenched. A defect's structure is a minimum from a search about one site. It needn't be the lowest there, nor its charge the stable one. The cell has one defect for about 100 O, and a uniform background cancels any charge. Its O are matched to the perfect film's by the least movement, which also names any vacant site, and a distance from the defect is from the nearest of that site and its H. r²SCAN and LAK are meta-GGAs, and HSE06 is a screened hybrid. A shift is a core electron's binding energy, as XPS sees it, less its element's mean in the perfect cell. An initial-state shift has no hole, and is that of the depth of r²SCAN's 1s level, for the metals too. A shift with the hole comes from the cost in total energy of taking an electron from one atom's O 1s, In 3d, Ga 2p or Zn 2p shell and out of the cell, while the valence electrons relax, without spin, and the atoms and the other core electrons are held. That cost less the 1s level's depth is set against its mean over eight O, or two atoms of that metal, drawn at random from the perfect cell, and the difference is added to the initial-state shift. A defect's cell is aligned with the perfect one on the levels of the half of the atoms that lie furthest from the defect. The atoms described are any hydroxyl's O, the nearest metal to any H on metal and, where electrons are trapped, the nearby metal or pair of metals whose spheres gain most s electrons in r²SCAN. Beside an H, those must also match the metals that hold the electrons in our DFT code. If that leaves no O or no metal, the most changed one is added, which is that within 4 Å whose 1s level the defect moves most, up or down. In, Ga and Zn count as bonded to O within 2.65, 2.35 and 2.5 Å, and to H within 2.45, 2.2 and 2.25, and H to O within 1.3.", "film's_making": "The film is modelled by 6 cubic, periodic and stoichiometric cells of 168 atoms, with no surface and no hydrogen of their own. A learned potential cooled each from a melt, at 10 K/ps from 1,900 to 700 K, at no pressure. 2 more of this film's cells were dropped for beginning to crystallise. r²SCAN relaxed the cells to zero pressure, though a cube keeps a shear stress of about 1 GPa, and aged them: it put a vacancy (neutral, and +2) or a proton at each O, or a hydride beside each metal atom, relaxed, undid that and relaxed again, and kept any form that was over 0.04 eV lower with no O–O or metal–metal bond. A wider search can still find lower ones. A sputtered or ALD film isn't made so, and its structure may differ.", "known_errors": "An initial-state shift can have the wrong sign beside a defect: in our first 450 or so defects, r²SCAN's hole added 0.4 to 1.0 eV at a hydroxyl, and took 0.3 to 1.0 eV from a metal with trapped electrons, 0.2 ± 0.1 from a hydride's metal and 0.1 ± 0.2 from an O beside a vacancy. Beside a charged defect that was alone, with no free carriers, the shifts would be roughly 0.2 eV higher for each positive charge and lower for each negative one, which can be 100% of them, and that isn't added. The few drawn atoms leave the zero of the shifts with a hole unsure by about 0.04 eV, or 8% of a shift of 0.5 eV. In five defects' cells, a cutoff of 600 eV or four k-points moved r²SCAN's shifts by at most 0.01 eV, or 2% of their mean size. Between gases, such shifts were within about 5% of those of PySCF with all electrons, though each metal had only two or three gases. No larger cell was tried, and no second code has repeated a film.", "lab_check": "Against hydroxyls' measured O 1s shifts in eight crystalline hydroxides and oxyhydroxides, r²SCAN's were 14% (0.16 eV) off on average, mostly too small, which passes our bar of 25%. LAK's and HSE06's were 12% off. In amorphous InGaZnO₄, ZnGa₂O₄ and ZnAl₂O₄, seven separations of O 1s from a metal's line, less the same in that metal's own oxide, were 92% (0.23 eV) off in r²SCAN, which misses that bar, though the sources themselves scatter by 0.1 to 0.3 eV. The shifts of metal–metal bonds in GaSe and InSe had the right sign and were 33% too small, but are too few for a test. No shift at a vacancy or a hydride was checked.", "series": "XPS shifts: single H atoms in oxygen vacancies in amorphous In–Ga–Zn oxide (In:Ga:Zn = 5:1:3)", "cell": {"name": "cell 3, site 105", "atoms_with_no_defect": "In40 Ga8 Zn24 O96", "side_Å": 12.96, "film's_density_g/cm³": 6.31}, "charge": "+1", "hydrogen_is": "H on metal", "metals_about_the_vacant_site_in_the_perfect_film": "GaZn2", "atoms_within_4_Å_of_the_defect_or_described_below,_by_their_numbers_in_this_cell,_xyz_in_Å": "the vacant site: 0.29 -0.10 -0.10; H 167: 0.00 0.00 0.00; Ga 41: 0.50 1.07 1.24; Zn 54: -1.42 -1.10 -0.20; Zn 66: 0.88 0.90 -2.11; O 146: 2.11 -0.07 1.51; O 161: -1.03 2.31 0.80; O 125: -2.32 0.06 -1.50; Zn 50: -2.03 1.93 -0.87; O 103: -0.39 0.65 2.85; Zn 70: 2.91 -1.42 0.14; O 74: -0.34 2.39 -1.82; O 151: 2.05 -2.39 -1.27; O 87: 2.33 1.91 -1.40; O 115: -1.07 -2.80 -1.01; Zn 49: -1.34 -1.10 2.72; O 148: -2.62 -1.43 1.28; O 79: 0.31 -0.34 -3.35; O 129: 1.63 2.59 1.26; O 134: -0.34 -2.76 2.04; In 9: 0.63 -3.67 -0.34; In 23: 3.45 1.56 0.82; O 109: 4.04 0.04 -0.47", "atoms": [{"line": "O 1s of atom 87", "is": "the most changed O within 4 Å", "neighbours_(and_how_many_O_each_metal_has)": "Ga at 1.88 Å (5 O), Zn at 1.90 Å (3 O), In at 2.22 Å (6 O), In at 2.51 Å (6 O)", "from_the_defect_Å": 3.14, "in_the_perfect_film": "Ga at 1.86 Å (5 O), Zn at 2.00 Å (4 O), In at 2.17 Å (6 O), In at 2.54 Å (6 O)", "moved_from_there_Å": 0.03, "initial-state_shift_in_r²SCAN_eV": 0.37, "of_which_the_change_from_the_perfect_film_eV": 0.41, "shift_with_the_hole_eV": {"r²SCAN": 0.41, "LAK": 0.44, "HSE06": 0.42}}, {"line": "Ga 2p of atom 41", "is": "the nearest metal to an H on metal", "neighbours": "O at 1.89, 1.89, 1.99 and 2.02 Å; H at 1.71 Å; nearest metal In at 3.01 Å", "from_the_defect_Å": 1.71, "in_the_perfect_film": "O at 1.84, 1.90, 1.90, 2.03 and 2.06 Å; nearest metal In at 3.00 Å", "moved_from_there_Å": 0.07, "initial-state_shift_in_r²SCAN_eV": 0.83, "of_which_the_change_from_the_perfect_film_eV": 0.59, "shift_with_the_hole_eV": {"r²SCAN": 0.6, "LAK": 0.63, "HSE06": 0.66}}], "other_atoms_within_4_Å": {"columns": "the atom (and its neighbours), its distance from the defect in Å, its initial-state shift in r²SCAN, and the change in that from the perfect film, in eV", "rows": ["Zn 54 (3 O and 1 H, was 4 O) 1.80 0.53 0.84", "Zn 66 (3 O, was 4 O) 2.32 1.04 1.19", "O 146 (In2GaZn) 2.43 0.34 0.26", "O 161 (In2GaZn) 2.66 0.51 0.14", "O 125 (In2Zn2) 2.76 0.39 0.15", "Zn 50 (4 O) 2.94 0.49 0.08", "O 103 (In2GaZn) 2.94 0.83 0.04", "Zn 70 (4 O) 2.95 0.03 0.05", "O 74 (InGaZn2) 3.02 0.12 0.21", "O 151 (In2Zn2) 3.12 0.40 0.06", "O 115 (In2Zn) 3.15 -0.11 0.18", "Zn 49 (4 O) 3.23 0.16 -0.02", "O 148 (InZn3) 3.24 -0.14 0.03", "O 79 (In2Zn2) 3.25 0.56 0.31", "O 129 (In2Ga) 3.30 0.23 0.09", "O 134 (InZn2) 3.45 -0.54 0.04", "In 9 (4 O) 3.60 0.37 0.06", "In 23 (6 O) 3.68 0.00 0.08", "O 109 (In2Zn2) 3.77 -0.10 0.10"]}, "initial-state_shifts_in_r²SCAN_of_the_cell's_95_O": {"mean_change_from_the_perfect_film_of_the_13_within_4_Å_eV": 0.15, "greatest_eV": {"here": 0.83, "at_the_same_sites_in_the_perfect_film": 0.79}, "number_over_+0.8_eV": {"here": 1, "at_the_same_sites_in_the_perfect_film": 0}}, "rough_addition_to_the_shifts_beside_the_defect_if_it_were_alone,_with_no_background_or_free_carriers,_as_a_point_charge_in_the_film's_calculated_static_permittivity_eV": 0.18, "mean_seconds_for_one_hole_on_16_vCPUs,_with_the_last_two_starting_from_r²SCAN's_orbitals": {"the start in PBEsol": 232, "r²SCAN": 444, "LAK": 491, "HSE06": 2330}, "run_times": ["r²SCAN ground state, with core levels and field gradients, in VASP, 2 runs (168 atoms): 543 to 730 s each on 16 vCPUs (Intel Xeon).", "single points with a core hole in r²SCAN, then LAK, then HSE06, in VASP, 2 runs (168 atoms): 2,431 to 4,566 s each on 16 vCPUs (AMD EPYC, Intel Xeon).", "LAK ground state, with core levels and field gradients, in VASP (168 atoms): 610 s on 16 vCPUs (Intel Xeon).", "HSE06 ground state, with core levels and field gradients, in VASP (168 atoms): 3,428 s on 16 vCPUs (Intel Xeon)."]}